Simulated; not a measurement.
{"formula": "Ce3CCl5", "space_group": "C2/c", "property": "Bader charges", "method": {"name": "r²SCAN+U (U = 1 eV on Ce), with Bader's analysis of the density", "program": "our DFT code", "known_error": "In our tests on over 100 crystals, our DFT code's and VASP's mean charges of an element differed by 0.01 e in the median, and by about 0.3 e at most, in perchlorates, where our DFT code's match a calculation with all the electrons."}, "notes": ["Sites are numbered by element in the order of the structure's list, and are given only where an element's atoms differ by 0.05 e or more.", "A Bader charge is not an oxidation state: in a salt it's usually smaller, and in an alloy it also counts how the atoms share the space.", "Our own script averages the atoms' charges, and gives any maximum of the density on a bond between two like atoms of a non-metal or metalloid to those atoms.", "The remaining notes are on the crystal's structure and ground state.", "In our tests on UO₂, CeO₂ and CeF₃, the gap in r²SCAN+U was about 1 to 3 eV too narrow (against the measured gaps in Chen and Kaltsoyannis, J. Phys. Chem. C 126, 11426, 2022; Lukens et al., Chemical Science, 2023; and Itoh et al., Journal of Luminescence, 2009).", "r²SCAN+U can choose the wrong magnetic order, or give one to a crystal that really has none."], "caution": "The crystal's structure or ground state is in some doubt; see the notes after the results.", "structure": {"cell": {"a": 14.031, "b": 8.739, "c": 15.887, "beta": 97.55}, "sites": [["Ce", "8f", 0.1274, 0.0864, 0.437], ["Ce", "8f", 0.1423, 0.3555, 0.9538], ["Ce", "8f", 0.2178, 0.3727, 0.2026], ["C", "8f", 0.2293, 0.1187, 0.9292], ["Cl", "8f", 0.0182, 0.137, 0.5814], ["Cl", "8f", 0.0246, 0.3737, 0.0987], ["Cl", "8f", 0.1268, 0.0897, 0.2562], ["Cl", "8f", 0.1325, 0.3528, 0.7645], ["Cl", "8f", 0.2391, 0.3601, 0.4051]], "relaxed_in": "r²SCAN+U (U = 1 eV on Ce)", "starting_structure": "a calculated one from the Materials Project"}, "values": {"mean_charges_e": {"Ce": 1.88, "C": -1.83, "Cl": -0.76}, "charges_of_unlike_sites_e": {"Ce1": 1.89, "Ce2": 1.85, "Ce3": 1.91, "Cl1": -0.75, "Cl2": -0.8, "Cl3": -0.74, "Cl4": -0.75, "Cl5": -0.78}, "mean_basin_volumes_Å3": {"Ce": 21.4, "C": 21.3, "Cl": 31.0}}, "ground_state": {"method": "r²SCAN+U", "program": "our DFT code", "energy_above_hull_meV_per_atom": 0, "magnetic_order": "ferromagnetic", "kind_of_order_is_decided_in_this_method": false}, "notes_on_the_results": {"notes": ["The remaining notes are on the crystal's structure and ground state.", "The magnetic order is undecided, since the runs disagree on how the lowest states rank."]}, "run_times": {"this_property": ["Our DFT code, r²SCAN+U single point with Bader charges (36 atoms, 42 k-points, spin-polarised): 11 min on 16 vCPUs (AMD EPYC)."]}}